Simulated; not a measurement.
{"formula": "CuAsS", "space_group": "Pnma", "property": "dilute substitutional solute", "of": {"solute": "Mn"}, "method": {"name": "r²SCAN supercell, relaxed in a fixed cell and corrected for its strain", "program": "dft", "known_error": "In pure non-magnetic metals, plain r²SCAN missed 22 measured heats of solution by 0.13 eV on average and up to 0.5, 32 changes of volume by 0.6 Å³ and up to 3.8, with transition metals' the worst, and 18 bindings with a vacancy by 0.07 eV and up to 0.2, and all three heats at saturation were 0.3 to 0.7 eV too high; no compound was checked."}, "notes": ["One atom of Mn took the place of one of Cu or As or S in a supercell of 48 atoms that repeats every 9.3 Å, and the atoms were relaxed in the fixed cell. Each of three unlike sites was calculated.", "The remaining notes are on the crystal's structure and ground state.", "r²SCAN puts Cu's and Ag's filled d levels too high, so such a compound's gap is typically 0.6 to 1.1 eV too narrow, and can close."], "caution": "Some of these results are doubtful; see the notes after them.", "structure": {"cell": {"a": 11.34, "b": 3.77, "c": 5.41}, "sites": [["Cu", "4c", 0.1741, 0.25, 0.0672], ["As", "4c", 0.0134, 0.25, 0.3487], ["S", "4c", 0.3318, 0.25, 0.3273]], "relaxed_in": "r²SCAN", "starting_structure": "a measured one from the Crystallography Open Database"}, "values": {"replaces": "Cu", "heat_of_solution_from_its_element_eV": -0.29, "chemical_potential_of_the_replaced_atom_for_that_heat_from_its_element_eV": -0.17, "heat_of_solution_at_saturation_eV": 1.4, "change_of_volume_Å3_per_solute_atom": 8.0, "solute_moment_μB": 4.0}, "ground_state": {"method": "r²SCAN", "program": "dft", "energy_above_hull_meV_per_atom": 0, "magnetic_order": "none"}, "notes_on_the_results": {"notes": ["Its heat of solution on Cu is −0.29 eV, counted from antiferromagnetic δ-Mn (space group Im-3m, lower in r²SCAN than its usual form), so dissolving it gives off heat. That is for the growth of the host that favours the solute most, with a chemical potential, counted from the element at 0 K, of −0.17 eV for Cu, in equilibrium with elemental As and solid Cu₉As₄S₁₂ (structure by analogy). The heat would be −0.07 eV on As and 2.36 eV on S, in the growth that favours each. So those differences needn't be site preferences. The Mn prefers the site of Cu to that of As by 0.28 eV where the host is grown poorest in Cu, the site of Cu to that of As by 0.05 eV where it is poorest in As, and the site of Cu to that of As by 0.10 eV where it is poorest in S. At saturation the heat on Cu is 1.40 eV, with chemical potentials, counted from the elements at 0 K, of −1.65 eV for Mn and −0.12 eV for Cu, in equilibrium with elemental As and solid MnS from the Materials Project. The higher the heat at saturation, the less dissolves.", "With the Mn on Cu, relaxing moves the nearest atoms: 3 S by 0.12 Å outwards on average; 1 As by 0.09 Å outwards. The Mn ends 0.13 Å off the site, and as nearest neighbours has 3 S at 2.37 Å and 1 As at 2.59 Å. By the cell's stress and the host's bulk modulus, each atom of Mn would swell the crystal by 8.0 Å³, or 42% of a mean atom's volume. For the fixed cell's strain, 0.01 eV has been taken off its energy there. The Mn has a moment of 4.02 μB. A real solute's may fluctuate or be screened, which this calculation can't show, and its size and heat depend on it. The cell has a net moment of 4.79 μB, along the solute's.", "On As the Mn would change the volume by −0.6 Å³, has a moment of 3.98 μB, and has 1 S at 2.30 Å, 2 As at 2.54 Å and 1 Cu at 2.74 Å. On S it would change the volume by −6.1 Å³, ends 1.14 Å off the site, has a moment of 4.07 μB, and has 3 Cu at 2.51 to 2.59 Å, 1 As at 2.57 Å and 2 S at 2.71 to 2.79 Å.", "No site between the atoms was calculated. Each cell was relaxed again after the Mn had been pushed 0.3 Å off its place, so that no symmetry could hold it. That lowered the cell's energy by 0.49 eV for the lone Mn on S, and the results above are for that form. A lower form may still have been missed. Zero-point motion and the entropy of vibrations are left out.", "Only the neutral solute was calculated. The host's bands only touch or overlap slightly, so the real crystal may have a gap, and a charged solute may then cost less."]}, "run_times": {"this_property": ["Choice of a supercell: 2 s on 16 vCPUs (Intel Xeon).", "r²SCAN single point (12 atoms, 720 k-points): 18 s on 16 vCPUs (AMD EPYC).", "r²SCAN single point, 10 runs: from 13 s (12 atoms, 720 k-points) to 7.7 min (48 atoms, 180 k-points, spin-polarised) on 16 vCPUs (AMD EPYC), summing to 25 min.", "r²SCAN relaxation in a fixed cell, 13 runs (48 atoms, 16 k-points): from 35 s (5 steps) to 4.5 min (spin-polarised, 16 steps) on 16 vCPUs (AMD EPYC), summing to 20 min.", "Together these used 12 vCPU-hours.", "Its runs, timed or not, include those on the perfect crystal, but not any shared ones behind its elements' energies and its competing phases."]}}